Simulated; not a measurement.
{"formula": "HoNiSn", "space_group": "P-62m", "property": "electric field gradients and quadrupole couplings", "method": {"name": "r²SCAN", "program": "our DFT code", "known_error": "In our tests on 74 crystals, 83 quadrupole couplings of various elements lay typically 10% from the measured ones, and within 25% four times in five, though small ones can be far off."}, "notes": ["The gradients are for atoms at rest. Vzz is the tensor's principal value of largest size. A coupling is the size of eQVzz/h, for the isotope's tabulated quadrupole moment Q (Stone, IAEA, INDC(NDS)-0833, 2021). A site's number counts its element's sites in the structure's order.", "Spin–orbit coupling is left out, which can move the gradients at and beside Sn. In our tests it moved some heavy elements' by next to nothing, and Bi's in Bi₂Se₃ by over half.", "In our tests on five metals of lanthanides with 4f in the core, each relaxed in both codes, our DFT code's and VASP's gradients at atoms other than the lanthanide and Pt differed by up to a quarter, and small ones and their asymmetries by more.", "Any hyperfine field from the 4f moments of Ho is left out.", "The remaining notes are on the crystal's structure and ground state.", "A real form can lie above another if it is made at high pressure or temperature. DFT can also misrank two forms, as r²SCAN puts rutile above anatase, and hcp Co above bcc.", "Ho is calculated as trivalent, with its 4f electrons held in the core, so their moment and levels are left out. Its PAW file is pslibrary's, regenerated with an added f projector that was set by agreement with VASP.", "The ground state's values with spin–orbit coupling are our DFT code's without it, plus the changes that VASP finds in r²SCAN, since our DFT code can't add it with our PAW files that hold 4f electrons in the core."], "caution": "Some of these results are doubtful; see the notes after them.", "values": {"sites": {"Ho": {"Vzz_1e21_V_per_m2": null}, "Ni1": {"Vzz_1e21_V_per_m2": 2.77, "asymmetry": 0.0, "Vzz_axis": "along c", "isotope": "61Ni", "quadrupole_coupling_size_MHz": 10.8, "highest_NQR_line_MHz": 5.42}, "Ni2": {"Vzz_1e21_V_per_m2": 5.65, "asymmetry": 0.0, "Vzz_axis": "along c", "isotope": "61Ni", "quadrupole_coupling_size_MHz": 22.1, "highest_NQR_line_MHz": 11.1}, "Sn": {"Vzz_1e21_V_per_m2": 8.61, "asymmetry": 0.48}}}, "structure": {"cell": {"a": 7.202, "c": 3.897}, "sites": [["Ho", "3f", 0.4083, 0, 0], ["Ni", "1a", 0, 0, 0], ["Ni", "2d", "1/3", "2/3", 0.5], ["Sn", "3g", 0.7436, 0, 0.5]], "relaxed_in": "r²SCAN", "starting_structure": "a calculated one from the Materials Project"}, "ground_state": {"method": "r²SCAN", "program": "our DFT code", "energy_above_hull_meV_per_atom": 9, "magnetic_order_without_4f_moments": "none"}, "notes_on_the_results": {"notes": ["In 10²¹ V/m², Vzz comes out as +4.52 (asymmetry 0.87) at Ho. That isn't given as a value, since the 4f electrons are frozen as a round shell, which leaves out their own gradient.", "By Löwdin's projections, Ni1's d orbitals hold 8.90 electrons, and dxy + dx²−y² − (dxz + dyz)/2 − dz² is +0.10, with z along the axis of Vzz; Ni2's d orbitals hold 8.91 electrons, and dxy + dx²−y² − (dxz + dyz)/2 − dz² is +0.02, with z along the axis of Vzz. These counts move charge from anions to cations, so they compare only between sites with like neighbours, and to about 0.03 electron. A positive imbalance makes Vzz more positive, but uneven p orbitals, which aren't counted, often outweigh it.", "The gradient at Ni1 and Ni2 is less sure than the known error says. In our repeats of gradients over 0.3 × 10²¹ V/m² that passed our other checks, our DFT code's and VASP's sizes differed by over a quarter at 17 of 48 sites of Ni and 12 of 44 of Ir, against 4% of all others.", "At Sn, a coarser mesh of k-points may change the gradient by up to a quarter, or by 0.04 × 10²¹ V/m² where it is small.", "Where the asymmetry is near 1, Vzz's sign and axis say little.", "The remaining notes are on the crystal's structure and ground state.", "The crystal lies 9 meV per atom above another structure of this formula, one from the Materials Project in space group Pnma."]}, "run_times": {"this_property": ["Our DFT code, r²SCAN single point with electric field gradients (9 atoms, 3,024 k-points): 35 s on 16 vCPUs (AMD EPYC).", "Our DFT code, r²SCAN single point with electric field gradients (9 atoms, 1,296 k-points): 73 s on 4 vCPUs (AMD EPYC).", "Our DFT code, r²SCAN single point (9 atoms, 637 k-points): 46 s on 4 vCPUs (AMD EPYC).", "Together these used 17 vCPU-minutes."]}}